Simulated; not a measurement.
{"formula": "Pt3CuBe2", "space_group": "P4/mmm", "property": "relaxed structure and formation energy", "method": {"name": "r²SCAN", "program": "our DFT code", "known_error": "On alloys and other crystals with few anions or none in our tests, it missed measured formation enthalpies by 0.05 eV per atom and volumes by 1.5% on average. Its competing phases and elements may have used any of our builds. Put on one zero, their energies agreed within 0.13 meV per atom in nine of ten, but about one magnetic run in fifty ended in another state."}, "notes": ["A learned potential took the relaxation's first steps, and DFT finished it. No distortion of lower symmetry was looked for, except any that an order of spins or orbitals brings, so the crystal may be unstable against one.", "The values with spin–orbit coupling rest on a further run, with no atom moved. All the others leave it out. In our tests on six compounds, our DFT code and VASP differed by 0.01 eV per atom on average in the coupling's effect on the formation energy.", "The hull is built from a list of measured and predicted phases of these elements, in the same method. Most of those were relaxed by a learned potential and then loosely by DFT, which in a few left the potential's cell as it was.", "In our tests the cohesive energies of 22 transition metals missed by 0.4 eV per atom on average, and a compound carries its elements' errors in proportion.", "The states at the Fermi level are averaged over about 0.1 eV.", "A label such as Pt1 counts that element's sites, in the structure's order.", "The formation energy is relative to fcc Pt, fcc Cu and hcp Be.", "Our list of phases has no other structure of this formula, so none was compared."], "values": {"formation_energy_eV_per_atom": -0.613, "energy_above_hull_meV_per_atom": 0, "cohesive_energy_eV_per_atom": 5.37, "band_gap_eV": 0.0, "states_at_fermi_level_per_eV_per_atom": 0.25, "unenhanced_sommerfeld_coefficient_mJ_per_K2_per_mol_of_atoms": 0.59, "density_g_per_cm3": 15.33, "volume_Å3_per_atom": 12.04, "magnetic_order": "none", "formation_energy_with_spin_orbit_eV_per_atom": -0.591, "band_gap_with_spin_orbit_eV": 0.0, "states_at_fermi_level_with_spin_orbit_per_eV_per_atom": 0.25, "dimensions_of_bonding": 3, "is_polar": false, "nearest_neighbours_Å": {"Pt–Be": 2.39, "Pt–Cu": 2.66}, "neighbours": {"Pt1": "8 Be at 2.48 Å and 6 Pt (4 at 2.79 and 2 at 2.84 Å)", "Pt2": "4 Be at 2.39 Å, 4 Cu at 2.66 Å and 5 Pt (4 at 2.79 and 1 at 2.84 Å)", "Cu": "8 Pt at 2.66 Å and 4 Cu at 2.79 Å", "Be": "8 Pt (4 at 2.39 and 4 at 2.48 Å) and 4 Be at 2.79 Å"}, "shortest_distances_of_other_pairs_Å": {"Cu–Be": 3.13}, "lowest_mixture_of_other_formulas": [{"formula": "Pt6Be5", "space_group": "Immm", "share_of_atoms": 0.524, "formation_energy_eV_per_atom": -0.765, "structure_is_by_analogy": true}, {"formula": "Pt2CuBe", "space_group": "P4/mmm", "share_of_atoms": 0.381, "formation_energy_eV_per_atom": -0.504, "structure_is_from": "Alexandria"}, {"formula": "PtCu3", "space_group": "Pm-3m", "share_of_atoms": 0.095, "formation_energy_eV_per_atom": -0.158, "structure_is_from": "the Materials Project"}], "energy_above_that_mixture_meV_per_atom": -5}, "structure": {"cell": {"a": 2.794, "c": 9.248}, "sites": [["Pt", "1a", 0, 0, 0], ["Pt", "2g", 0, 0, 0.3067], ["Cu", "1d", 0.5, 0.5, 0.5], ["Be", "2h", 0.5, 0.5, 0.1612]], "relaxed_in": "r²SCAN", "before_relaxation": {"source": "a calculated one from the Open Quantum Materials Database", "space_group": "P4/mmm", "cell": {"a": 2.81, "c": 9.361}, "sites": [["Pt", "1a", 0, 0, 0], ["Pt", "2g", 0, 0, 0.3045], ["Cu", "1d", 0.5, 0.5, 0.5], ["Be", "2h", 0.5, 0.5, 0.1602]]}}, "notes_on_the_results": {"notes": ["The relaxed crystal is itself among the listed phases, one from OQMD.", "No lower state came from starting with parallel spins."]}, "run_times": {"relaxation_and_ground_state": ["The learned potential PET-MAD, first guess at the structure, which DFT may not use (6 atoms): 10 s on 4 vCPUs (Intel Xeon).", "Our DFT code, r²SCAN single point, 5 runs (6 atoms): from 5 s (486 k-points, light settings) to 8 s (1,200 k-points) on 4 vCPUs, summing to 31 s.", "Our DFT code, r²SCAN relaxation, 2 runs (6 atoms): 9 s (512 k-points, 6 steps) and 25 s (1,200 k-points, 5 steps) on 4 vCPUs (Intel Xeon).", "Our DFT code, r²SCAN single point with band energies (6 atoms, 588 k-points, bands at 288 k-points): 11 s on 4 vCPUs (Intel Xeon 6975P-C).", "Our DFT code, r²SCAN single point with density of states (6 atoms, 288 k-points, 2,304-point k-mesh for the density of states): 9 s on 4 vCPUs (Intel Xeon 6975P-C).", "Our DFT code, r²SCAN+SOC single point with density of states (6 atoms, 288 k-points, 2,304-point k-mesh for the density of states): 28 s on 4 vCPUs (Intel Xeon 6975P-C).", "Together these used 8.2 vCPU-minutes."]}}